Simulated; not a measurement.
{"series": "recombinative desorption, as the strain changes (reaction: NH₂* + H* → NH₃(g); crystal: GaN; face: (0001); cover of the other sites: H; at two neighbouring top atoms (Ga–NH₂ and Ga–H), with one top atom in four uncovered)", "what_changes": "the strain", "about": "These values are gathered from the members' own records, and the series may have further members that aren't given here. A pair of members is compared in the methods that have both. The methods disagree on it if two put it in opposite orders, each by more than any stated margin, and it's otherwise too close to tell if one is within that margin. Signs are counted likewise. A percentage is null where the mean size is within the margin. Agreement between methods doesn't show that they're right.", "quantities": [{"quantity": "the barrier from the lowest earlier minimum on the surface to the saddle, in eV", "methods_and_checks": ["Plane-wave PAW DFT on slabs in the DFT code, with no zero-point terms. A learned potential proposed the structures, r²SCAN+rVV10 converged them, and any other method is a single point on those. This sort of step missed our check against measurements. Against 6 measured barriers to the desorption of H₂ from Si, Ge and diamond, and of HCl and HBr from Ge, with zero-point terms added and the lowest of our mechanisms for each, r²SCAN+rVV10 was off by 0.33 eV on average (15% of their mean size), and too high in 4. On the same structures the error was 0.34 eV (15%) in HSE06-D3(BJ), 0.43 eV (19%) in rev-vdW-DF2, 0.49 eV (21%) in RPBE. Of 8 differences over 0.3 eV between those cases, r²SCAN+rVV10 had the right sign in 8, and was off by 0.63 eV (39%) on average. Most of the references rest on desorption peaks with an assumed prefactor, and are uncertain by about 15%. The largest misses, on diamond, are each for one mechanism. RPBE has no dispersion term, so can put a state that dispersion binds, as it does a large adsorbed molecule, far too high. The methods' agreement is therefore also counted without it."], "members": [{"member": "strained by −3.0% in its plane", "note": "Its own record lists a doubt.", "r²SCAN+rVV10": 1.76, "HSE06-D3(BJ)": 1.84, "rev-vdW-DF2": 1.58, "RPBE": 1.52, "ωB97M-V": 2.03}, {"member": "strained by −1.5% in its plane", "note": "Its own record lists a doubt.", "r²SCAN+rVV10": 1.7, "HSE06-D3(BJ)": 1.77, "rev-vdW-DF2": 1.51, "RPBE": 1.47, "ωB97M-V": 1.97}, {"member": "none", "note": "Its own record lists a doubt.", "r²SCAN+rVV10": 1.62, "HSE06-D3(BJ)": 1.69, "rev-vdW-DF2": 1.44, "RPBE": 1.4, "ωB97M-V": 1.89}, {"member": "strained by +1.5% in its plane", "note": "Its own record lists a doubt.", "r²SCAN+rVV10": 1.53, "HSE06-D3(BJ)": 1.6, "rev-vdW-DF2": 1.36, "RPBE": 1.32}, {"member": "strained by +3.0% in its plane", "note": "Its own record lists a doubt.", "r²SCAN+rVV10": 1.44, "HSE06-D3(BJ)": 1.5, "rev-vdW-DF2": 1.27, "RPBE": 1.24}], "agreement": {"margin": 0.03, "all methods but RPBE": {"on_each_member's_sign": {"agree": 5, "disagree": 0}, "on_each_pair's_order": {"agree": 10, "disagree": 0}}, "all methods": {"on_each_member's_sign": {"agree": 5, "disagree": 0}, "on_each_pair's_order": {"agree": 10, "disagree": 0}}, "HSE06-D3(BJ) against r²SCAN+rVV10": {"on_each_member's_sign": {"agree": 5, "disagree": 0}, "on_each_pair's_order": {"agree": 10, "disagree": 0}, "mean_difference": 0.07, "mean_absolute_difference_as_percent_of_the_mean_size": 4.3, "mean_absolute_difference_in_changes_between_members_as_percent_of_their_mean_size": 4.9}, "rev-vdW-DF2 against r²SCAN+rVV10": {"on_each_member's_sign": {"agree": 5, "disagree": 0}, "on_each_pair's_order": {"agree": 10, "disagree": 0}, "mean_difference": -0.178, "mean_absolute_difference_as_percent_of_the_mean_size": 11.1, "mean_absolute_difference_in_changes_between_members_as_percent_of_their_mean_size": 6.2}, "ωB97M-V against r²SCAN+rVV10": {"on_each_member's_sign": {"agree": 3, "disagree": 0}, "on_each_pair's_order": {"agree": 3, "disagree": 0}, "mean_difference": 0.27, "mean_absolute_difference_as_percent_of_the_mean_size": 15.9, "mean_absolute_difference_in_changes_between_members_as_percent_of_their_mean_size": 0.0}, "RPBE against r²SCAN+rVV10": {"on_each_member's_sign": {"agree": 5, "disagree": 0}, "on_each_pair's_order": {"agree": 10, "disagree": 0}, "mean_difference": -0.22, "mean_absolute_difference_as_percent_of_the_mean_size": 13.7, "mean_absolute_difference_in_changes_between_members_as_percent_of_their_mean_size": 12.3}}}, {"quantity": "the largest rise on the whole way from the reactants to the products, any desorption included, in eV", "methods_and_checks": ["Plane-wave PAW DFT on slabs in the DFT code, with no zero-point terms. A learned potential proposed the structures, r²SCAN+rVV10 converged them, and any other method is a single point on those. This sort of step missed our check against measurements. Against 6 measured barriers to the desorption of H₂ from Si, Ge and diamond, and of HCl and HBr from Ge, with zero-point terms added and the lowest of our mechanisms for each, r²SCAN+rVV10 was off by 0.33 eV on average (15% of their mean size), and too high in 4. On the same structures the error was 0.34 eV (15%) in HSE06-D3(BJ), 0.43 eV (19%) in rev-vdW-DF2, 0.49 eV (21%) in RPBE. Of 8 differences over 0.3 eV between those cases, r²SCAN+rVV10 had the right sign in 8, and was off by 0.63 eV (39%) on average. Most of the references rest on desorption peaks with an assumed prefactor, and are uncertain by about 15%. The largest misses, on diamond, are each for one mechanism. RPBE has no dispersion term, so can put a state that dispersion binds, as it does a large adsorbed molecule, far too high. The methods' agreement is therefore also counted without it."], "members": [{"member": "strained by −3.0% in its plane", "note": "Its own record lists a doubt.", "r²SCAN+rVV10": 2.99, "HSE06-D3(BJ)": 3.09, "rev-vdW-DF2": 2.75, "RPBE": 2.13, "ωB97M-V": 3.25}, {"member": "strained by −1.5% in its plane", "note": "Its own record lists a doubt.", "r²SCAN+rVV10": 2.94, "HSE06-D3(BJ)": 3.03, "rev-vdW-DF2": 2.71, "RPBE": 2.11, "ωB97M-V": 3.19}, {"member": "none", "note": "Its own record lists a doubt.", "r²SCAN+rVV10": 2.86, "HSE06-D3(BJ)": 2.95, "rev-vdW-DF2": 2.64, "RPBE": 2.05, "ωB97M-V": 3.11}, {"member": "strained by +1.5% in its plane", "note": "Its own record lists a doubt.", "r²SCAN+rVV10": 2.77, "HSE06-D3(BJ)": 2.85, "rev-vdW-DF2": 2.55, "RPBE": 1.97}, {"member": "strained by +3.0% in its plane", "note": "Its own record lists a doubt.", "r²SCAN+rVV10": 2.74, "HSE06-D3(BJ)": 2.71, "rev-vdW-DF2": 2.31, "RPBE": 1.78}], "agreement": {"margin": 0.03, "all methods but RPBE": {"on_each_member's_sign": {"agree": 5, "disagree": 0}, "on_each_pair's_order": {"agree": 9, "disagree": 0, "too_close_to_tell": 1}}, "all methods": {"on_each_member's_sign": {"agree": 5, "disagree": 0}, "on_each_pair's_order": {"agree": 8, "disagree": 0, "too_close_to_tell": 2}}, "HSE06-D3(BJ) against r²SCAN+rVV10": {"on_each_member's_sign": {"agree": 5, "disagree": 0}, "on_each_pair's_order": {"agree": 9, "disagree": 0, "too_close_to_tell": 1}, "mean_difference": 0.066, "mean_absolute_difference_as_percent_of_the_mean_size": 2.7, "mean_absolute_difference_in_changes_between_members_as_percent_of_their_mean_size": 40.3}, "rev-vdW-DF2 against r²SCAN+rVV10": {"on_each_member's_sign": {"agree": 5, "disagree": 0}, "on_each_pair's_order": {"agree": 9, "disagree": 0, "too_close_to_tell": 1}, "mean_difference": -0.268, "mean_absolute_difference_as_percent_of_the_mean_size": 9.4, "mean_absolute_difference_in_changes_between_members_as_percent_of_their_mean_size": 65.7}, "ωB97M-V against r²SCAN+rVV10": {"on_each_member's_sign": {"agree": 3, "disagree": 0}, "on_each_pair's_order": {"agree": 3, "disagree": 0}, "mean_difference": 0.253, "mean_absolute_difference_as_percent_of_the_mean_size": 8.6, "mean_absolute_difference_in_changes_between_members_as_percent_of_their_mean_size": 7.7}, "RPBE against r²SCAN+rVV10": {"on_each_member's_sign": {"agree": 5, "disagree": 0}, "on_each_pair's_order": {"agree": 8, "disagree": 0, "too_close_to_tell": 2}, "mean_difference": -0.852, "mean_absolute_difference_as_percent_of_the_mean_size": 29.8, "mean_absolute_difference_in_changes_between_members_as_percent_of_their_mean_size": 55.2}}}, {"quantity": "the reaction energy, in eV", "methods_and_checks": ["Plane-wave PAW DFT on slabs in the DFT code, with no zero-point terms. A learned potential proposed the structures, r²SCAN+rVV10 converged them, and any other method is a single point on those. This sort of step missed our check against measurements. Against 6 measured barriers to the desorption of H₂ from Si, Ge and diamond, and of HCl and HBr from Ge, with zero-point terms added and the lowest of our mechanisms for each, r²SCAN+rVV10 was off by 0.33 eV on average (15% of their mean size), and too high in 4. On the same structures the error was 0.34 eV (15%) in HSE06-D3(BJ), 0.43 eV (19%) in rev-vdW-DF2, 0.49 eV (21%) in RPBE. Of 8 differences over 0.3 eV between those cases, r²SCAN+rVV10 had the right sign in 8, and was off by 0.63 eV (39%) on average. Most of the references rest on desorption peaks with an assumed prefactor, and are uncertain by about 15%. The largest misses, on diamond, are each for one mechanism. RPBE has no dispersion term, so can put a state that dispersion binds, as it does a large adsorbed molecule, far too high. The methods' agreement is therefore also counted without it."], "members": [{"member": "strained by −3.0% in its plane", "note": "Its own record lists a doubt.", "r²SCAN+rVV10": 2.99, "HSE06-D3(BJ)": 3.09, "rev-vdW-DF2": 2.75, "RPBE": 2.13, "ωB97M-V": 3.25}, {"member": "strained by −1.5% in its plane", "note": "Its own record lists a doubt.", "r²SCAN+rVV10": 2.94, "HSE06-D3(BJ)": 3.03, "rev-vdW-DF2": 2.71, "RPBE": 2.11, "ωB97M-V": 3.19}, {"member": "none", "note": "Its own record lists a doubt.", "r²SCAN+rVV10": 2.86, "HSE06-D3(BJ)": 2.95, "rev-vdW-DF2": 2.64, "RPBE": 2.05, "ωB97M-V": 3.11}, {"member": "strained by +1.5% in its plane", "note": "Its own record lists a doubt.", "r²SCAN+rVV10": 2.77, "HSE06-D3(BJ)": 2.85, "rev-vdW-DF2": 2.55, "RPBE": 1.97}, {"member": "strained by +3.0% in its plane", "note": "Its own record lists a doubt.", "r²SCAN+rVV10": 2.74, "HSE06-D3(BJ)": 2.71, "rev-vdW-DF2": 2.31, "RPBE": 1.78}], "agreement": {"margin": 0.03, "all methods but RPBE": {"on_each_member's_sign": {"agree": 5, "disagree": 0}, "on_each_pair's_order": {"agree": 9, "disagree": 0, "too_close_to_tell": 1}}, "all methods": {"on_each_member's_sign": {"agree": 5, "disagree": 0}, "on_each_pair's_order": {"agree": 8, "disagree": 0, "too_close_to_tell": 2}}, "HSE06-D3(BJ) against r²SCAN+rVV10": {"on_each_member's_sign": {"agree": 5, "disagree": 0}, "on_each_pair's_order": {"agree": 9, "disagree": 0, "too_close_to_tell": 1}, "mean_difference": 0.066, "mean_absolute_difference_as_percent_of_the_mean_size": 2.7, "mean_absolute_difference_in_changes_between_members_as_percent_of_their_mean_size": 40.3}, "rev-vdW-DF2 against r²SCAN+rVV10": {"on_each_member's_sign": {"agree": 5, "disagree": 0}, "on_each_pair's_order": {"agree": 9, "disagree": 0, "too_close_to_tell": 1}, "mean_difference": -0.268, "mean_absolute_difference_as_percent_of_the_mean_size": 9.4, "mean_absolute_difference_in_changes_between_members_as_percent_of_their_mean_size": 65.7}, "ωB97M-V against r²SCAN+rVV10": {"on_each_member's_sign": {"agree": 3, "disagree": 0}, "on_each_pair's_order": {"agree": 3, "disagree": 0}, "mean_difference": 0.253, "mean_absolute_difference_as_percent_of_the_mean_size": 8.6, "mean_absolute_difference_in_changes_between_members_as_percent_of_their_mean_size": 7.7}, "RPBE against r²SCAN+rVV10": {"on_each_member's_sign": {"agree": 5, "disagree": 0}, "on_each_pair's_order": {"agree": 8, "disagree": 0, "too_close_to_tell": 2}, "mean_difference": -0.852, "mean_absolute_difference_as_percent_of_the_mean_size": 29.8, "mean_absolute_difference_in_changes_between_members_as_percent_of_their_mean_size": 55.2}}}]}